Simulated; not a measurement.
{"formula": "KEuGeS4", "space_group": "P2_1", "property": "magnetic order and moments", "units": {"net spin moment": "μB per formula unit", "spin moment of Eu": "μB"}, "notes": ["An atom's calculated moment is the spin within a sphere whose radius is about 0.4 of its shortest bond. That isn't what is measured: in an ionic crystal it leaves out part of the ion's spin, a tenth in one test. So no difference from a measured moment is worked out.", "The measured volume is a single paper's, mostly at room temperature, and other papers' can differ from it by 1 or 2%.", "A ground state's magnetic order is among collinear orders.", "A ground state's net spin moment is of the spins alone.", "A ground state's spin moment of Eu is of the spin within an atomic sphere.", "A hybrid's magnetic order is among a few collinear orders from r²SCAN's search.", "The starting structure is a measured one from the Crystallography Open Database, with 14 atoms in the primitive cell.", "Each ground state has the lowest of a few collinear magnetic orders, which needn't be the real crystal's.", "A method without structure_from relaxed the crystal itself. Its time sums all of its runs on this crystal, with any search of magnetic orders. A method with structure_from starts from that ground state, whose runs its time leaves out, and so does one with relaxed_again_from, which then relaxes the crystal by its own method. Runs on elements and free atoms, which many crystals share, are mostly left out too. Machines differ, so like runs' times can differ severalfold. K-points are counted before symmetry."], "notes_on_several_methods": [{"methods": ["LDA", "AM05", "BLYP", "PBE", "PBEsol", "revPBE", "RPBE", "BEEF-vdW", "optB86b-vdW", "optB88-vdW", "PBE+D3", "rev-vdW-DF2", "revPBE+D3", "rVV10", "vdW-DF-cx", "vdW-DF2", "vdW-DF3-opt2", "LAK", "r²SCAN", "r²SCAN+D3", "r²SCAN+D4", "r²SCAN+rVV10"], "note": "The ground state's runs didn't search the filling of the open d or f shell, so a state of lower energy, perhaps with a gap, may have been missed."}], "calculated": {"the local density approximation": [{"method": "LDA", "program": "our DFT code", "qualified_as": {"net spin moment": "in its own antiferromagnetic order"}, "values": {"magnetic order": "antiferromagnetic", "net spin moment": 0.0, "spin moment of Eu": 6.45}, "volume_above_measured_percent": -8.1, "vCPU_hours": 8.8, "longest_run": "Our DFT code, LDA relaxation (28 atoms, 72 k-points, spin-polarised, 9 steps): 4.2 min on 16 vCPUs (AMD EPYC)", "notes_on_the_results": {"notes": ["Its relaxed structure has space group P2_1/m."]}}], "GGAs": [{"method": "AM05", "program": "VASP 6.6.1", "qualified_as": {"magnetic order": "undecided"}, "values": {"magnetic order": "ferromagnetic", "net spin moment": 6.0, "spin moment of Eu": 6.36}, "volume_above_measured_percent": 4.1}, {"method": "BLYP", "program": "our DFT code", "qualified_as": {"magnetic order": "undecided"}, "values": {"magnetic order": "ferromagnetic", "net spin moment": 6.0, "spin moment of Eu": 6.41}, "volume_above_measured_percent": 16.7, "vCPU_hours": 4.7, "longest_run": "Our DFT code, BLYP relaxation (14 atoms, 96 k-points, spin-polarised, 8 steps): 2.3 min on 16 vCPUs (AMD EPYC)"}, {"method": "PBE", "program": "VASP 6.6.1", "qualified_as": {"magnetic order": "undecided"}, "values": {"magnetic order": "ferromagnetic", "net spin moment": 6.0, "spin moment of Eu": 6.37}, "volume_above_measured_percent": 7.8}, {"method": "PBE", "program": "our DFT code", "qualified_as": {"magnetic order": "undecided"}, "values": {"magnetic order": "ferromagnetic", "net spin moment": 6.0, "spin moment of Eu": 6.38}, "volume_above_measured_percent": 8.0, "vCPU_hours": 5.7, "longest_run": "Our DFT code, PBE single point (56 atoms, 24 k-points, spin-polarised, light settings): 2.7 min on 16 vCPUs (AMD EPYC)"}, {"method": "PBEsol", "program": "our DFT code", "qualified_as": {"magnetic order": "undecided"}, "values": {"magnetic order": "ferromagnetic", "net spin moment": 6.03, "spin moment of Eu": 6.36}, "volume_above_measured_percent": -0.1, "vCPU_hours": 121, "longest_run": "Our DFT code, PBEsol relaxation (56 atoms, 32 k-points, spin-polarised, 9 steps): 1.8 h on 32 vCPUs (AMD EPYC)"}, {"method": "PBEsol", "program": "VASP 6.6.1", "qualified_as": {"magnetic order": "undecided"}, "values": {"magnetic order": "ferromagnetic", "net spin moment": 6.04, "spin moment of Eu": 6.35}, "volume_above_measured_percent": -0.1}, {"method": "revPBE", "program": "our DFT code", "qualified_as": {"magnetic order": "undecided"}, "values": {"magnetic order": "ferromagnetic", "net spin moment": 6.0, "spin moment of Eu": 6.41}, "volume_above_measured_percent": 15.0, "vCPU_hours": 5.3, "longest_run": "Our DFT code, revPBE relaxation (14 atoms, 96 k-points, spin-polarised, 8 steps): 3.3 min on 16 vCPUs (AMD EPYC)"}, {"method": "RPBE", "program": "our DFT code", "qualified_as": {"magnetic order": "undecided"}, "values": {"magnetic order": "ferromagnetic", "net spin moment": 6.0, "spin moment of Eu": 6.42}, "volume_above_measured_percent": 16.6, "vCPU_hours": 4.9, "longest_run": "Our DFT code, RPBE single point (56 atoms, 24 k-points, spin-polarised, light settings): 3.6 min on 16 vCPUs (AMD EPYC)"}], "GGAs with dispersion forces": [{"method": "BEEF-vdW", "program": "VASP 6.6.1", "qualified_as": {"magnetic order": "undecided"}, "values": {"magnetic order": "ferromagnetic", "net spin moment": 6.0, "spin moment of Eu": 6.49}, "volume_above_measured_percent": 9.4}, {"method": "optB86b-vdW", "program": "VASP 6.6.1", "qualified_as": {"magnetic order": "undecided"}, "values": {"magnetic order": "ferromagnetic", "net spin moment": 6.09, "spin moment of Eu": 6.4}, "volume_above_measured_percent": -0.4}, {"method": "optB88-vdW", "program": "VASP 6.6.1", "qualified_as": {"magnetic order": "undecided"}, "values": {"magnetic order": "ferromagnetic", "net spin moment": 6.05, "spin moment of Eu": 6.4}, "volume_above_measured_percent": 1.7}, {"method": "PBE+D3", "program": "our DFT code", "qualified_as": {"magnetic order": "undecided"}, "values": {"magnetic order": "ferromagnetic", "net spin moment": 6.05, "spin moment of Eu": 6.37}, "volume_above_measured_percent": -0.8, "vCPU_hours": 138, "longest_run": "Our DFT code, PBE+D3 relaxation (56 atoms, 32 k-points, spin-polarised, 9 steps): 2.0 h on 32 vCPUs (AMD EPYC)"}, {"method": "rev-vdW-DF2", "program": "VASP 6.6.1", "qualified_as": {"magnetic order": "undecided"}, "values": {"magnetic order": "ferromagnetic", "net spin moment": 6.08, "spin moment of Eu": 6.4}, "volume_above_measured_percent": 0.6}, {"method": "revPBE+D3", "program": "our DFT code", "qualified_as": {"magnetic order": "undecided"}, "values": {"magnetic order": "ferromagnetic", "net spin moment": 6.1, "spin moment of Eu": 6.38}, "volume_above_measured_percent": -2.2, "vCPU_hours": 4.4, "longest_run": "Our DFT code, revPBE+D3 relaxation (14 atoms, 96 k-points, spin-polarised, 8 steps): 3.1 min on 16 vCPUs (AMD EPYC)"}, {"method": "rVV10", "program": "VASP 6.6.1", "qualified_as": {"magnetic order": "undecided"}, "values": {"magnetic order": "ferromagnetic", "net spin moment": 6.01, "spin moment of Eu": 6.36}, "volume_above_measured_percent": 2.6}, {"method": "vdW-DF-cx", "program": "VASP 6.6.1", "qualified_as": {"magnetic order": "undecided"}, "values": {"magnetic order": "ferromagnetic", "net spin moment": 6.09, "spin moment of Eu": 6.39}, "volume_above_measured_percent": -0.6}, {"method": "vdW-DF2", "program": "VASP 6.6.1", "qualified_as": {"magnetic order": "undecided"}, "values": {"magnetic order": "ferromagnetic", "net spin moment": 6.0, "spin moment of Eu": 6.42}, "volume_above_measured_percent": 11.3}, {"method": "vdW-DF3-opt2", "program": "VASP 6.6.1", "qualified_as": {"magnetic order": "undecided"}, "values": {"magnetic order": "ferromagnetic", "net spin moment": 6.13, "spin moment of Eu": 6.4}, "volume_above_measured_percent": -1.0}], "meta-GGAs": [{"method": "LAK", "program": "VASP 6.6.1", "qualified_as": {"magnetic order": "undecided"}, "values": {"magnetic order": "ferromagnetic", "net spin moment": 6.0, "spin moment of Eu": 6.39}, "volume_above_measured_percent": 6.2}, {"method": "r²SCAN", "program": "our DFT code", "qualified_as": {"magnetic order": "undecided"}, "values": {"magnetic order": "ferromagnetic", "net spin moment": 6.0, "spin moment of Eu": 6.36}, "volume_above_measured_percent": 4.6, "vCPU_hours": 7.8, "longest_run": "Our DFT code, r²SCAN single point (28 atoms, 120 k-points, spin-polarised): 3.6 min on 16 vCPUs (AMD EPYC)"}, {"method": "r²SCAN", "program": "VASP 6.6.1", "qualified_as": {"magnetic order": "undecided"}, "values": {"magnetic order": "ferromagnetic", "net spin moment": 6.0, "spin moment of Eu": 6.36}, "volume_above_measured_percent": 4.3}, {"method": "r²SCAN+D3", "program": "our DFT code", "qualified_as": {"magnetic order": "undecided"}, "values": {"magnetic order": "ferromagnetic", "net spin moment": 6.0, "spin moment of Eu": 6.35}, "volume_above_measured_percent": 0.9, "vCPU_hours": 7.5, "longest_run": "Our DFT code, r²SCAN+D3 relaxation (14 atoms, 96 k-points, spin-polarised, 7 steps): 3.1 min on 16 vCPUs (AMD EPYC)"}, {"method": "r²SCAN+D4", "program": "our DFT code", "qualified_as": {"magnetic order": "undecided"}, "values": {"magnetic order": "ferromagnetic", "net spin moment": 6.0, "spin moment of Eu": 6.35}, "volume_above_measured_percent": 2.2, "vCPU_hours": 7.0, "longest_run": "Our DFT code, r²SCAN+D4 single point (28 atoms, 48 k-points, spin-polarised, light settings): 3.3 min on 16 vCPUs (Intel Xeon)"}, {"method": "r²SCAN+rVV10", "program": "our DFT code", "qualified_as": {"magnetic order": "undecided"}, "values": {"magnetic order": "ferromagnetic", "net spin moment": 6.0, "spin moment of Eu": 6.35}, "volume_above_measured_percent": 1.0, "vCPU_hours": 11, "longest_run": "Our DFT code, r²SCAN+rVV10 single point with band energies (14 atoms, 240 k-points, bands at 176 k-points, spin-polarised): 7.7 min on 16 vCPUs (Intel Xeon)"}], "hybrid functionals": [{"method": "B3LYP", "program": "our DFT code", "qualified_as": {"magnetic order": "undecided"}, "values": {"magnetic order": "ferromagnetic", "net spin moment": 6.0, "spin moment of Eu": 6.24}, "volume_above_measured_percent": 11.9, "vCPU_hours": 294, "longest_run": "Our DFT code, B3LYP relaxation (28 atoms, 18 k-points, spin-polarised, 8 steps): 2.2 h on 32 vCPUs (Intel Xeon)"}, {"method": "HSE06", "program": "our DFT code", "qualified_as": {"magnetic order": "undecided"}, "values": {"magnetic order": "ferromagnetic", "net spin moment": 6.0, "spin moment of Eu": 6.15}, "volume_above_measured_percent": 5.3, "vCPU_hours": 308, "longest_run": "Our DFT code, HSE06 relaxation (14 atoms, 36 k-points, spin-polarised, 6 steps): 2.1 h on 16 vCPUs (Intel Xeon)"}, {"method": "HSE06+D3", "program": "our DFT code", "qualified_as": {"magnetic order": "undecided"}, "values": {"magnetic order": "ferromagnetic", "net spin moment": 6.0, "spin moment of Eu": 6.12}, "volume_above_measured_percent": -3.9, "vCPU_hours": 321, "longest_run": "Our DFT code, HSE06+D3 relaxation (28 atoms, 18 k-points, spin-polarised, 7 steps): 2.3 h on 32 vCPUs (Intel Xeon)"}, {"method": "HSEsol", "program": "our DFT code", "qualified_as": {"magnetic order": "undecided"}, "values": {"magnetic order": "ferromagnetic", "net spin moment": 6.0, "spin moment of Eu": 6.13}, "volume_above_measured_percent": 0.6, "vCPU_hours": 274, "longest_run": "Our DFT code, HSEsol relaxation (28 atoms, 18 k-points, spin-polarised, 6 steps): 2.1 h on 32 vCPUs (AMD EPYC)"}, {"method": "PBE0", "program": "our DFT code", "qualified_as": {"magnetic order": "undecided"}, "values": {"magnetic order": "ferromagnetic", "net spin moment": 6.0, "spin moment of Eu": 6.13}, "volume_above_measured_percent": 5.0, "vCPU_hours": 254, "longest_run": "Our DFT code, PBE0 relaxation (28 atoms, 18 k-points, spin-polarised, 6 steps): 1.9 h on 32 vCPUs (AMD EPYC)"}, {"method": "r²SCAN0", "program": "our DFT code", "qualified_as": {"magnetic order": "undecided"}, "values": {"magnetic order": "ferromagnetic", "net spin moment": 6.0, "spin moment of Eu": 6.11}, "volume_above_measured_percent": 2.7, "vCPU_hours": 306, "longest_run": "Our DFT code, r²SCAN0 relaxation (14 atoms, 36 k-points, spin-polarised, 7 steps): 2.4 h on 16 vCPUs (Intel Xeon)"}, {"method": "r²SCANh", "program": "our DFT code", "qualified_as": {"magnetic order": "undecided"}, "values": {"magnetic order": "ferromagnetic", "net spin moment": 6.0, "spin moment of Eu": 6.28}, "volume_above_measured_percent": 4.1, "vCPU_hours": 273, "longest_run": "Our DFT code, r²SCANh relaxation (28 atoms, 18 k-points, spin-polarised, 4 steps): 2.0 h on 32 vCPUs (Intel Xeon)"}]}, "without_a_value": [{"methods": ["r²SCAN in ABINIT"], "why": "It gave no result. The electrons did not reach self-consistency."}, {"methods": ["SCAN in VASP"], "why": "Our set-up doesn't run it."}, {"methods": ["revTPSS in VASP"], "why": "Our set-up doesn't run it."}, {"methods": ["MS2 in VASP"], "why": "Our set-up doesn't run it."}, {"methods": ["r²SCAN-L in VASP"], "why": "Our set-up doesn't run it."}, {"methods": ["OFR2 in VASP"], "why": "Our set-up doesn't run it."}, {"methods": ["linear response for U and V", "linear response for U and V in r²SCAN"], "why": "Our set-up doesn't run it: Linear response is set up here to give a U to the d shells of Sc to Cu, Y to Ag and Hf to Au, and this crystal has none of those."}]}